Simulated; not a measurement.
{"formula": "NiSnTaO6", "space_group": "P4_2nm", "property": "band gap", "method": {"name": "HSE06, without phonons or spin–orbit coupling, but for the values that name the coupling", "program": "dft", "known_error": "In our tests on 44 magnetic insulators of 3d metals, HSE06 missed the measured gap, mostly an edge of absorption, by 0.7 eV on average, and was usually too wide."}, "notes": ["The least direct gap is taken within one spin.", "HSE06's band edges were sought on its k-mesh, at points where the ground state's bands lie at or near their edges, and where its own levels pointed to a narrower gap. So a place that symmetry doesn't fix is usually taken from those bands, and is only rough.", "HSE06 can hold up moments and open a false gap in a compound that is really a metal, as many with one d electron or a mixed valence are.", "That is with the moments along c, and is only an estimate, since a magnet's band edges may be other states in the two methods.", "Coordinates of k are in the reciprocal axes of the conventional cell.", "The remaining notes are on the crystal's structure and ground state.", "r²SCAN+U can choose the wrong magnetic order, or give one to a crystal that really has none."], "values": {"band_gap_eV": 1.7, "gap_type": "indirect, but nearly direct", "valence_top_at": "near k = (0.5, 0.03, 0.5)", "conduction_bottom_at": "near k = (0.5, 0.12, 0.5)", "least_direct_gap_eV": 1.72, "least_direct_gap_at": "near k = (0.5, 0.06, 0.5)", "band_gap_with_spin_orbit_eV": 1.7, "sizes_of_the_largest_moments_within_atomic_spheres_μB": {"Ni": 0.96}}, "structure": {"cell": {"a": 4.704, "c": 9.103}, "sites": [["Ni", "2a", 0, 0, 0], ["Sn", "2a", 0, 0, 0.3329], ["Ta", "2a", 0, 0, 0.6646], ["O", "4c", 0.1877, 0.1877, 0.8354], ["O", "4c", 0.1951, 0.1951, 0.1599], ["O", "4c", 0.1965, 0.1965, 0.5067]], "relaxed_in": "r²SCAN+U (U = 2.4 eV on Ni)", "starting_structure": "a calculated one from the Alexandria database"}, "ground_state": {"method": "r²SCAN+U", "program": "dft", "energy_above_hull_meV_per_atom": 105, "band_gap_eV": 0.26, "band_gap_with_spin_orbit_eV": 0.26, "magnetic_order": "ferromagnetic"}, "notes_on_the_results": {"notes": ["At their nearest, the two edges' k-points lie 0.11 Å⁻¹ apart.", "Both edges belong to the majority spin.", "Spin–orbit coupling doesn't change the gap in r²SCAN+U on this structure, and so is taken not to change HSE06's.", "The coupling changes the ground state's gap by at most a third, and on average narrows its direct gaps by under a third of the least one, so the bands are taken not to be inverted by it."]}, "run_times": {"this_property": ["HSE06 single point with band energies, 3 runs (18 atoms, 75 k-points, spin-polarised): from 77 s (bands at 10 k-points) to 93 s (bands at 11 k-points) on 16 vCPUs (AMD EPYC), summing to 4.3 min."]}}